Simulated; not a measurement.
{"material": "amorphous Hf₄₄Zr₄₀Y₁₆ oxide", "nominal_atomic_percent": {"Hf": 15.07, "O": 65.75, "Y": 5.48, "Zr": 13.7}, "how_its_cells_were_made": "The learned potential PET-MAD-S 1.6 cooled 6 melts of about 101 atoms (starting temperature 4300 to 4400 K) at 95 to 290 K/ps, with its pressure corrected to DFT's, to 45% of their starting temperature, and then to 300 K in a few ps. VASP, in r²SCAN+rVV10 without spin, then relaxed each glass's atoms and volume at 0 K. Springs kept the hot anions from pairing. So fast a quench leaves more disorder than a real glass has, and the composition may really crystallise or unmix.", "cell": "Number 2 of 6. One cell's values scatter about the glass's.", "atoms_in_the_cell": {"Hf": 15, "O": 67, "Y": 6, "Zr": 14}, "structure": {"method": "A learned potential's quench, last relaxed in r²SCAN+rVV10 by our DFT code.", "cubic_cell_side_angstrom": 11.012, "positions_angstrom": {"Hf": [[4.56, 10.63, 3.71], [8.89, 0.83, 6.06], [0.94, 10.25, 7.97], [8.88, 3.92, 7.34], [1.28, 6.71, 2.95], [6.68, 1.62, 8.84], [4.96, 4.66, 9.16], [9.56, 10.54, 2.39], [5.76, 2.67, 5.81], [8.88, 7.44, 1.51], [2.02, 1.2, 5.43], [7.0, 6.63, 6.95], [10.98, 3.57, 4.7], [1.67, 1.63, 2.04], [10.54, 6.25, 9.09]], "O": [[4.06, 10.16, 5.72], [5.19, 5.33, 0.87], [3.95, 6.34, 9.84], [1.24, 5.39, 1.31], [0.38, 2.8, 0.99], [4.8, 9.15, 8.89], [1.18, 10.39, 5.68], [0.4, 10.9, 1.72], [6.8, 5.49, 9.75], [10.46, 8.64, 9.13], [5.85, 0.99, 4.55], [2.88, 0.74, 3.62], [10.5, 4.24, 8.77], [8.96, 8.73, 3.17], [6.15, 8.22, 5.97], [2.0, 9.62, 9.75], [6.04, 3.13, 1.87], [5.27, 6.25, 7.77], [9.71, 4.97, 5.49], [6.25, 9.39, 3.51], [3.74, 2.2, 6.01], [3.52, 8.86, 3.52], [7.32, 8.12, 8.42], [3.19, 4.57, 7.72], [1.43, 8.07, 1.27], [2.99, 6.71, 5.75], [6.18, 3.0, 10.36], [3.6, 3.39, 10.1], [10.04, 10.94, 7.39], [7.51, 10.32, 6.52], [9.76, 6.32, 0.0], [4.24, 8.2, 0.6], [7.5, 2.04, 6.78], [8.7, 0.12, 4.21], [3.34, 6.24, 2.52], [8.9, 6.05, 7.72], [8.13, 6.89, 4.99], [7.62, 10.9, 9.19], [10.32, 6.41, 2.74], [0.64, 1.81, 3.9], [9.54, 9.24, 0.76], [8.16, 5.45, 1.98], [0.51, 6.55, 7.25], [1.46, 3.15, 6.01], [4.83, 0.95, 9.88], [4.55, 4.13, 4.72], [1.39, 6.57, 9.8], [5.29, 0.58, 1.94], [9.65, 3.76, 3.18], [1.34, 5.03, 4.24], [5.38, 0.8, 7.41], [7.18, 4.64, 6.26], [2.84, 0.85, 0.62], [9.92, 2.55, 6.18], [1.87, 0.92, 7.64], [2.26, 8.82, 7.34], [7.2, 3.09, 4.21], [3.27, 3.06, 2.04], [8.96, 3.6, 0.29], [8.47, 2.65, 8.88], [9.34, 8.59, 6.39], [0.72, 7.85, 4.56], [6.1, 5.79, 3.47], [5.5, 3.24, 7.84], [8.34, 0.83, 1.63], [7.0, 7.73, 0.98], [11.0, 0.21, 9.85]], "Y": [[2.78, 6.84, 8.02], [10.28, 2.32, 10.05], [5.26, 7.64, 2.49], [3.86, 10.14, 10.65], [5.88, 7.54, 10.07], [3.52, 2.1, 8.24]], "Zr": [[2.47, 8.72, 5.33], [2.67, 6.61, 0.37], [10.28, 6.96, 5.78], [4.57, 4.58, 2.69], [7.95, 4.98, 4.05], [7.74, 8.99, 4.85], [0.41, 9.6, 11.0], [2.89, 4.6, 5.75], [8.77, 9.51, 8.31], [10.31, 4.61, 1.45], [6.91, 1.54, 2.84], [7.14, 4.49, 0.44], [5.49, 9.85, 7.17], [4.5, 2.21, 0.51]]}}, "density": {"method": "The volume that VASP's r²SCAN+rVV10 gave after the learned potential's quench.", "known_error": "It was 4% from the measured density (root mean square) in 45 oxide glasses and dense films.", "g_per_cm3": 6.91}, "thermal_conductivity": {"method": "Calculated by the harmonic theory of Allen and Feldman, in r²SCAN+rVV10 without spin, by our plane-wave PAW DFT code. That relaxed the cell's atoms again at its volume, to 0.003 eV/Å, and found its force constants by perturbation theory, at 500 eV and Γ. They were interpolated to 4×4×4 wavevectors, with the long-ranged forces of the Born charges. A mode's diffusivity sums its couplings to the others by the heat flux, and we gave that sum's delta function a Gaussian's standard deviation of 1.1 meV, which is four spacings of the lower half of the modes. The modes have Bose–Einstein statistics, and the structure is frozen at every temperature. Anharmonicity, the long free paths of sound waves, any electrons' heat and a film's interfaces are left out.", "known_error": "It usually reads low, and it failed its check on films. For about 55 bulk oxide glasses at room temperature, it gave a median 0.8 of the measured value, and 0.65 to 1.1 for eight in ten. About a quarter of those were measured as diffusivities, which we multiplied by our own heat capacities. For 19 oxide and nitride films the median was 0.8 too, but that range was 0.5 to 1.6, and it predicted the changes between one laboratory's films no better than assuming none. In–Zn and In–Ga–Zn oxides read 0.45 to 0.75, and no oxide of Hf or Zr could be checked. Other temperatures are nearly unchecked, and the cold values can be much lower still, as Si₃N₄'s was at 100 K.", "at_300_k_w_per_m_k": 0.846, "along_x_y_and_z_at_300_k_w_per_m_k": [0.823, 0.87, 0.845], "by_temperature_w_per_m_k": {"100 K": 0.41, "150 K": 0.576, "200 K": 0.698, "250 K": 0.785, "300 K": 0.846, "400 K": 0.922, "500 K": 0.963, "600 K": 0.988}}, "dielectric_response": {"method": "Perturbation theory in r²SCAN+rVV10 by our DFT code, on a shifted 2×2×2 mesh, with the ions' part from the harmonic modes at Γ. One soft mode can dominate that part in a cell.", "known_error": "These weren't themselves checked against measurements. In 356 oxide cells both constants were a median 2% above those of a method in VASP, whose static constant erred by about 25% against measured oxides. That one was 1.6 to 1.8 times too high for five of nine films with much La or Zr, and only 0.4 to 0.6 of the four highest measured constants, those of Nb₂O₅, SrTa₂O₆, LaLuO₃ and a bismuth borate.", "electronic_dielectric_constant": 4.32, "static_dielectric_constant": 22.0, "mean_born_charges_e": {"Hf": 5.0, "O": -2.52, "Y": 3.93, "Zr": 5.02}}, "notes_on_the_results": {"remarks": ["1 of the 6 melts showed Bragg peaks at first, and ended amorphous only when cooled again, faster."]}, "run_times": ["r²SCAN+rVV10 relaxation, perturbation theory with a field and Allen–Feldman sums in our DFT code (102 atoms): 843 s on 16 vCPUs (AMD EPYC)."]}